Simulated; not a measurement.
{"formula": "KLi2AcAs2", "space_group": "P-3m1", "property": "spin–orbit splittings at the band edges", "method": {"name": "r²SCAN with spin–orbit coupling", "program": "dft", "known_error": "In our tests on 11 semiconductors with no atom heavier than tellurium, r²SCAN's split-off energies were typically 5% under the measured ones (in Carrier and Wei, arXiv:cond-mat/0403409), while its gaps are usually too narrow, and its spin splittings have had only one test against measurement (Sakano et al., arXiv:1205.3005)."}, "notes": ["The bands, and so the gap, were made self-consistent with spin–orbit coupling, with no atom moved.", "The crystal has an inversion, which with time reversal keeps every level twofold, so no band's spins are split.", "The remaining notes are on the crystal's structure and ground state.", "The gap in r²SCAN+rVV10 is typically 20 to 30% too narrow, by our tests."], "structure": {"cell": {"a": 4.513, "c": 8.67}, "sites": [["K", "1a", 0, 0, 0], ["Li", "2d", "1/3", "2/3", 0.2358], ["Ac", "1b", 0, 0, 0.5], ["As", "2d", "1/3", "2/3", 0.7208]], "relaxed_in": "r²SCAN+rVV10", "starting_structure": "a calculated one from the Alexandria database"}, "values": {"r²SCAN_gap_without_the_coupling_eV": 1.37, "r²SCAN_gap_with_the_coupling_eV": 1.28, "valence_top_at": "Γ", "conduction_bottom_at": "L", "valence_split_off_energy_eV": 0.3, "valence_spin_splitting_meV": 0, "valence_spin_splitting_coefficient_α_eV_Å": 0, "conduction_spin_splitting_meV": 0, "conduction_spin_splitting_coefficient_α_eV_Å": 0}, "ground_state": {"method": "r²SCAN+rVV10", "program": "dft", "energy_above_hull_meV_per_atom": 0, "magnetic_order": "none"}, "notes_on_the_results": {"notes": ["Without the coupling, the valence edge at Γ has three levels within 212 meV. With it, the second pair of levels there lies 108 meV lower than the first, and the third 414 meV lower. That fits one threefold level which the crystal field has split, with a split-off energy of 305 meV, though the levels' orbitals weren't examined.", "Without the coupling, the conduction edge isn't a threefold level that lies clear of the other bands, so it gets no split-off energy."]}, "run_times": {"this_property": ["r²SCAN single point, 2 runs (6 atoms): 9 s (75 k-points) and 13 s (320 k-points) on 4 vCPUs (Intel Xeon).", "r²SCAN single point with band energies, 2 runs (6 atoms, 75 k-points): 11 s (bands at 27 k-points) and 17 s (bands at 77 k-points) on 4 vCPUs (Intel Xeon).", "r²SCAN+SOC single point with band energies (6 atoms, 75 k-points, with a search for the band edges over many further k-points): 52 s on 16 vCPUs (Intel Xeon).", "Together these used 17 vCPU-minutes."]}}